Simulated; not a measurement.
{"formula": "K3Tm3ZrS8", "space_group": "R-3m", "property": "orbital make-up of the electronic states", "method": {"name": "r²SCAN+rVV10, with Löwdin's projections of the states", "program": "our DFT code", "known_error": "In our tests on 61 crystals, our DFT code and VASP agreed within 0.05 eV on a centre and 1 point on a share nine times in ten, but another choice of orbitals often changes a share by 10 to 60% of itself, and typically moves a centre by 0.1 eV, or by 0.3 for an early metal's d and 0.7 for a metal's p."}, "notes": ["Our DFT code projects the states on free atoms' orbitals, made orthogonal by Löwdin's method, and our own script averages over energy, so counts and shares are approximate.", "A shell's centre is the mean energy of the middle 80% of its filled states, over all its element's atoms, and its marks are the means around their 10% and 90% points. Its count includes its share of the bonds, so a formally empty shell has one too.", "Energies are from the valence-band top, and states are counted down to −17 eV. A shell may have gaps between its marks, so its centre is a mean and needn't be a level. Weight in a distant band can pull a mark far out, and the centre too.", "The shares of the highest filled and the lowest empty state are means over any states that are degenerate with them. Those within 0.3 eV can differ, since a flatter band nearby can outweigh that state.", "The rest of the states lies in shells that aren't named, such as most elements' outer s, or in no orbital, as between the atoms. Most metals' empty p shells aren't projected on, so their neighbours' counts and shares take in part of that weight.", "The d shell of Tm is wide enough to take in part of the neighbours' states, so its weight in the filled states can be too high.", "The remaining notes are on the crystal's structure and ground state.", "Tm is calculated as trivalent, with its 4f electrons held in the core, so their moment and levels are left out. Its PAW file is pslibrary's, regenerated with an added f projector that was set by agreement with VASP.", "Tm's empty 4f level may really lie below the conduction band, and narrow the gap.", "The gap in r²SCAN+rVV10 is usually too narrow, unless a real 4f level lies inside it."], "values": {"filled_shells": {"K 3p": {"electrons_per_atom": 6.0, "centre_eV": -12.86, "lower_mark_eV": -13.1, "upper_mark_eV": -12.4}, "Tm 5d": {"electrons_per_atom": 1.8, "centre_eV": null, "lower_mark_eV": null, "upper_mark_eV": -1.2}, "Zr 4d": {"electrons_per_atom": 2.5, "centre_eV": null, "lower_mark_eV": null, "upper_mark_eV": -1.6}, "S 3p": {"electrons_per_atom": 4.9, "centre_eV": -1.71, "lower_mark_eV": -3.0, "upper_mark_eV": -0.6}}, "shares_within_0.3_eV_of_the_valence_band_top_percent": {"S 3p": 95, "Tm 5d": 2, "Zr 4d": 1, "the rest": 2}, "shares_within_0.3_eV_of_the_conduction_band_bottom_percent": {"Zr 4d": 53, "Tm 5d": 25, "S 3p": 12, "the rest": 11}, "shares_of_the_highest_filled_state_percent": {"S 3p": 99, "the rest": 1}, "shares_of_the_lowest_empty_state_percent": {"Zr 4d": 48, "Tm 5d": 30, "S 3p": 12, "the rest": 11}}, "structure": {"cell": {"a": 7.77, "c": 22.118}, "sites": [["K", "9d", 0.5, 0, 0.5], ["Tm", "9e", 0.5, 0, 0], ["Zr", "3a", 0, 0, 0], ["S", "6c", 0, 0, 0.2665], ["S", "18h", 0.1608, 0.8392, 0.065]], "relaxed_in": "r²SCAN+rVV10", "starting_structure": "a calculated one from the Alexandria database"}, "ground_state": {"method": "r²SCAN+rVV10", "program": "our DFT code", "energy_above_hull_meV_per_atom": 0, "magnetic_order_without_4f_moments": "none"}, "notes_on_the_results": {"notes": ["Part of Tm 5d lies far down, among the s bands, which pull its lower mark down to −11.4 eV, and can pull its centre too, which comes out at −3.32 eV, so neither is given as a value.", "Part of Zr 4d lies far down, among the s bands, which pull its lower mark down to −9.2 eV, and can pull its centre too, which comes out at −2.86 eV, so neither is given as a value.", "The highest energy at which K 3p holds most of the states is −12.70 eV, and the next band begins 0.35 eV above that."]}, "run_times": {"this_property": ["Our DFT code, r²SCAN+rVV10 single point with density of states (15 atoms, 4×4×4 k-mesh, 9×9×9 k-mesh for the density of states): 15 s on 16 vCPUs (AMD EPYC)."]}}